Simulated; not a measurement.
{"formula": "K2CoSi4O10", "space_group": "P-1", "property": "orbital make-up of the electronic states", "method": {"name": "r²SCAN+U (U = 2.3 eV on Co), with Löwdin's projections of the states", "program": "our DFT code", "known_error": "In our tests on eleven compounds of Cr to Ni, VASP's U, which acts on other orbitals than our DFT code's, gave the d states 1 to 9 points more of the valence edge, in one made the lowest empty state another band's, and moved the d states' centre up by up to 0.4 eV and the anion's p down by up to 0.6 in the five where those were compared, while another choice of orbitals often changes a share by 10 to 60% of itself."}, "notes": ["Our DFT code projects the states on free atoms' orbitals, made orthogonal by Löwdin's method, and our own script averages over energy, so counts and shares are approximate.", "A shell's centre is the mean energy of the middle 80% of its filled states, over all its element's atoms, and its marks are the means around their 10% and 90% points. Its count includes its share of the bonds, so a formally empty shell has one too.", "What a shell has below the lowest energy that is counted, as in the 2s bands of N, O and F, is left out, so its count can be short.", "Energies are from the valence-band top, and states are counted down to −12 eV, or −17 for K 3p. A shell may have gaps between its marks, so its centre is a mean and needn't be a level. Weight in a distant band can pull a mark far out, and the centre too.", "The U lowers the filled states of the shell that it acts on and raises the empty ones, so these figures depend on its size.", "The shares of the highest filled and the lowest empty state are means over any states that are degenerate with them. Those within 0.3 eV can differ, since a flatter band nearby can outweigh that state.", "The rest of the states lies in shells that aren't named, such as most elements' outer s, or in no orbital, as between the atoms. At the lowest empty state it is so large that the named shells are a poor description. Most metals' empty p shells aren't projected on, so their neighbours' counts and shares take in part of that weight.", "The remaining notes are on the crystal's structure and ground state.", "In our tests on oxides, the gap in r²SCAN with a U missed measured ones by 0.5 eV on average, and was about as often too wide as too narrow.", "r²SCAN+U can choose the wrong magnetic order, or give one to a crystal that really has none."], "caution": "The crystal's structure or ground state is in some doubt; see the notes after the results.", "values": {"filled_shells": {"K 3p": {"electrons_per_atom": 6.0, "centre_eV": -12.5, "lower_mark_eV": -13.0, "upper_mark_eV": -11.9}, "Co 3d": {"electrons_per_atom": 7.2, "centre_eV": -2.31, "lower_mark_eV": -5.1, "upper_mark_eV": -0.2}, "Si 3p": {"electrons_per_atom": 0.9, "centre_eV": -6.04, "lower_mark_eV": -8.7, "upper_mark_eV": -2.9}, "O 2p": {"electrons_per_atom": 5.2, "centre_eV": -4.13, "lower_mark_eV": -7.9, "upper_mark_eV": -1.8}}, "shares_within_0.3_eV_of_the_valence_band_top_percent": {"Co 3d": 79, "O 2p": 19, "Si 3p": 1, "the rest": 1}, "shares_within_0.3_eV_of_the_conduction_band_bottom_percent": {"Co 3d": 82, "O 2p": 5, "Si 3p": 2, "the rest": 12}, "shares_of_the_highest_filled_state_percent": {"Co 3d": 76, "O 2p": 22, "Si 3p": 1, "the rest": 2}, "shares_of_the_lowest_empty_state_percent": {"O 2p": 1, "Si 3p": 1, "the rest": 99}, "other_spins_edge_below_the_valence_band_top_eV": 0.65, "other_spins_edge_above_the_conduction_band_bottom_eV": 0.05, "top_and_bottom_have_opposite_spins": true}, "structure": {"cell": {"a": 7.101, "b": 8.172, "c": 9.973, "alpha": 105.16, "beta": 101.06, "gamma": 112.85}, "sites": [["K", "2i", 0.1729, 0.3113, -0.0012], ["K", "2i", 0.2312, 0.7325, 0.4163], ["Co", "2i", 0.2558, 0.1963, 0.5983], ["Si", "2i", 0.1165, 0.8796, 0.7371], ["Si", "2i", 0.2768, 0.6002, 0.7873], ["Si", "2i", 0.3083, 0.1294, 0.2637], ["Si", "2i", 0.4243, 0.8102, 0.1295], ["O", "2i", 0.0761, 0.1256, 0.1929], ["O", "2i", 0.0902, 0.9294, 0.5935], ["O", "2i", 0.1177, 0.6725, 0.7048], ["O", "2i", 0.1742, 0.3754, 0.7165], ["O", "2i", 0.2786, 0.9185, 0.1691], ["O", "2i", 0.2873, 0.659, 0.9599], ["O", "2i", 0.3425, 0.0378, 0.8712], ["O", "2i", 0.3738, 0.1731, 0.434], ["O", "2i", 0.4536, 0.7006, 0.2346], ["O", "2i", 0.4798, 0.2862, 0.2167]], "relaxed_in": "r²SCAN+U (U = 2.3 eV on Co)", "starting_structure": "a guess, made by putting other elements into another crystal's structure, and relaxing or resizing it with learned potentials"}, "ground_state": {"method": "r²SCAN+U", "program": "our DFT code", "energy_above_hull_meV_per_atom": 0, "magnetic_order": "ferromagnetic", "kind_of_order_is_decided_in_this_method": false}, "notes_on_the_results": {"notes": ["The highest energy at which K 3p holds most of the states is −11.90 eV, and the next band begins 1.25 eV above that.", "The remaining notes are on the crystal's structure and ground state.", "The magnetic order is undecided, since the lowest states are too close to rank with confidence.", "The electrons with a U may settle in several states, and this is the lowest that a search found in this cell."]}, "run_times": {"this_property": ["Our DFT code, r²SCAN+U single point with density of states (34 atoms, 48 k-points, 432-point k-mesh for the density of states, spin-polarised): 6.1 min on 16 vCPUs (Intel Xeon)."]}}